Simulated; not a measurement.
{"formula": "Nb4C2AsS", "space_group": "P-6m2", "property": "plasma frequency and Fermi velocity", "method": {"name": "r²SCAN", "program": "The DFT code and BoltzTraP2 26.3.1", "known_error": "In our tests on 28 metals, its plasma frequencies missed the measured ones by 13% in the median and were mostly too high, most of all in the magnets Fe and FeSn, at 1.7 and 2.6 times the measured."}, "notes": ["BoltzTraP2 interpolated the bands from 176 irreducible k-points. The sums over the Fermi surface are at 300 K, without spin–orbit coupling. The plasma frequency is Drude's, unscreened. All electrons are taken to have one mean free path λ, which isn't calculated. Correlations that make electrons heavier are left out."], "values": {"plasma_frequency_eV": 4.65, "rms_fermi_velocity_1e5_m_per_s": 5.61, "resistivity_times_mean_free_path_1e-16_ohm_m2": 14.0, "lowest_plasma_frequency_eV": 3.49, "highest_plasma_frequency_eV": 5.14, "resistivity_times_mean_free_path_along_best_axis_1e-16_ohm_m2": 11.6, "resistivity_times_mean_free_path_along_worst_axis_1e-16_ohm_m2": 23.5}, "structure": {"cell": {"a": 3.337, "c": 11.679}, "sites": [["Nb", "2g", 0, 0, 0.3479], ["Nb", "2h", "1/3", "2/3", 0.1591], ["C", "2i", "2/3", "1/3", 0.2543], ["As", "1a", 0, 0, 0], ["S", "1d", "1/3", "2/3", 0.5]], "relaxed_in": "r²SCAN", "starting_structure": "a calculated one from the Open Quantum Materials Database"}, "ground_state": {"method": "r²SCAN", "program": "dft", "energy_above_hull_meV_per_atom": 22, "magnetic_order": "none"}, "notes_on_the_results": {"notes": ["The plasma frequency is 5.14 eV in the ab plane and 3.49 along c, with a root mean square of 4.65. On their own k-mesh, these sums have 0.37 states per eV and atom at the Fermi level.", "The resistivity times λ is 11.6 × 10⁻¹⁶ Ω m² in the ab plane and 23.5 along c, with a harmonic mean of 14.0."]}, "run_times": {"this_property": ["r²SCAN single point with band energies, 2 runs (8 atoms, 576 k-points): 19 s (bands at 72 k-points) and 20 s (bands at 176 k-points) on 4 vCPUs (AMD EPYC).", "r²SCAN single point with band energies (8 atoms, 576 k-points, bands at 320 k-points): 15 s on 16 vCPUs (AMD EPYC).", "BoltzTraP2, band interpolation and Boltzmann transport, 2 runs (8 atoms, 6 bands): 11 s (72 irreducible k-points) and 11 s (176 irreducible k-points) on 4 vCPUs (AMD EPYC).", "Together these used 8.1 vCPU-minutes."]}}